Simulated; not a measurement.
{"formula": "La2RhCu", "space_group": "Amm2", "property": "plasma frequency and Fermi velocity", "method": {"name": "r²SCAN", "program": "The DFT code and BoltzTraP2 26.3.1", "known_error": "In our tests on 28 metals, its plasma frequencies missed the measured ones by 13% in the median and were mostly too high, most of all in the magnets Fe and FeSn, at 1.7 and 2.6 times the measured."}, "notes": ["BoltzTraP2 interpolated the bands from 342 irreducible k-points. The sums over the Fermi surface are at 300 K, without spin–orbit coupling. The plasma frequency is Drude's, unscreened. All electrons are taken to have one mean free path λ, which isn't calculated. Correlations that make electrons heavier are left out."], "values": {"plasma_frequency_eV": 4.17, "rms_fermi_velocity_1e5_m_per_s": 4.84, "resistivity_times_mean_free_path_1e-16_ohm_m2": 14.1, "lowest_plasma_frequency_eV": 3.63, "highest_plasma_frequency_eV": 4.56, "resistivity_times_mean_free_path_along_best_axis_1e-16_ohm_m2": 11.4, "resistivity_times_mean_free_path_along_worst_axis_1e-16_ohm_m2": 19.3}, "structure": {"cell": {"a": 4.538, "b": 4.046, "c": 10.546}, "sites": [["La", "2a", 0, 0, 0], ["La", "2b", 0.5, 0, 0.2775], ["Rh", "2a", 0, 0, 0.7297], ["Cu", "2b", 0.5, 0, 0.57]], "relaxed_in": "r²SCAN", "starting_structure": "a calculated one from the Open Quantum Materials Database"}, "ground_state": {"method": "r²SCAN", "program": "dft", "energy_above_hull_meV_per_atom": 33, "magnetic_order": "none"}, "notes_on_the_results": {"notes": ["The plasma frequency is 4.56 eV along a, 4.27 along b and 3.63 along c, with a root mean square of 4.17. On their own k-mesh, these sums have 0.69 states per eV and atom at the Fermi level.", "The resistivity times λ is 11.4 × 10⁻¹⁶ Ω m² along a, 13.8 along b and 19.3 along c, with a harmonic mean of 14.1.", "The remaining notes are on the crystal's structure and ground state.", "Another structure of this formula, one from Alexandria in space group P2_1/m, lies 17 meV per atom below the crystal."]}, "run_times": {"this_property": ["r²SCAN single point with band energies, 3 runs (4 atoms, 480 k-points): from 19 s (bands at 342 k-points) to 44 s (bands at 320 k-points) on 4 vCPUs, summing to 89 s.", "BoltzTraP2, band interpolation and Boltzmann transport, 2 runs (4 atoms, 3 bands): 3 s (342 irreducible k-points) and 4 s (144 irreducible k-points) on 4 vCPUs (Intel Xeon).", "Together these used 6.4 vCPU-minutes."]}}